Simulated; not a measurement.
{"formula": "La(CO3)F", "space_group": "P-62m", "property": "Seebeck coefficient against doping and temperature", "of": {"carriers": "holes"}, "method": {"name": "Boltzmann equation at a constant relaxation time, on r²SCAN's bands with spin–orbit coupling", "program": "The DFT code and BoltzTraP2 26.3.1"}, "notes": ["BoltzTraP2 interpolated the bands from 55 k-points that symmetry leaves distinct, and misses further points near the edges by about 1 meV.", "Each mass is that of one parabolic band with as many holes and the same conductivity or Seebeck coefficient.", "While one sign of carrier conducts, the coefficient depends on how the relaxation time changes with energy, and not on its length. The second set of values has scattering in proportion to the density of states, which in doped crystals missed measurements by more, nearly always falling short, and sometimes had the wrong sign.", "Doping only moves the Fermi level in the static crystal's bands, which is crude at 10²¹ per cm³. Phonon drag and polarons are left out, and whether the crystal can be so doped or so heated isn't calculated.", "The remaining notes are on the crystal's structure and ground state.", "The gap in r²SCAN is typically 20 to 30% too narrow, by our tests."], "caution": "Some of these results are doubtful; see the notes after them.", "values": {"net_doping_per_cm3": [1e+18, 1e+19, 1e+20, 1e+21], "seebeck_coefficient_microvolt_per_K": {"300 K": [777, 579, 382, 190], "600 K": [830, 632, 434, 234], "900 K": [850, 652, 453, 252]}, "seebeck_coefficient_with_scattering_by_density_of_states_microvolt_per_K": {"300 K": [755, 557, 360, 182], "600 K": [844, 645, 447, 252], "900 K": [869, 671, 472, 272]}, "seebeck_coefficient_by_axis_microvolt_per_K": {"a": {"300 K": [687, 489, 290, 92], "600 K": [761, 563, 365, 173], "900 K": [836, 638, 441, 254]}, "c": {"300 K": [779, 581, 383, 191], "600 K": [831, 633, 434, 234], "900 K": [850, 652, 453, 252]}}, "conductivity_over_relaxation_time_1e18_per_ohm_m_s": {"300 K": [0.011, 0.11, 1.1, 11], "600 K": [0.01, 0.1, 1.0, 10], "900 K": [0.0097, 0.097, 0.97, 9.6]}, "conductivity_over_relaxation_time_by_axis_1e18_per_ohm_m_s": {"a": {"300 K": [0.00026, 0.0026, 0.025, 0.17], "600 K": [0.00012, 0.0012, 0.012, 0.1], "900 K": [9.6e-05, 0.00095, 0.0095, 0.087]}, "c": {"300 K": [0.032, 0.32, 3.2, 31], "600 K": [0.03, 0.3, 3.0, 30], "900 K": [0.029, 0.29, 2.9, 29]}}, "fermi_level_below_the_valence_band_top_eV": {"300 K": [-0.18, -0.12, -0.06, 0.01], "600 K": [-0.4, -0.28, -0.16, -0.03], "900 K": [-0.63, -0.45, -0.27, -0.08]}, "conductivity_mass_in_electron_masses": {"300 K": [2.6, 2.6, 2.6, 2.7], "600 K": [2.8, 2.8, 2.8, 2.8], "900 K": [2.9, 2.9, 2.9, 2.9]}, "seebeck_mass_in_electron_masses": {"300 K": [9.0, 9.0, 9.0, 8.8], "600 K": [6.8, 6.8, 6.8, 6.4], "900 K": [5.3, 5.3, 5.2, 5.0]}, "highest_power_factor_over_relaxation_time_1e10_W_per_m_K2_s": {"300 K": 38, "600 K": 55, "900 K": 61}, "doping_at_that_power_factor_per_cm3": {"300 K": 1e+21, "600 K": 1e+21, "900 K": 1e+21}, "seebeck_coefficient_at_that_power_factor_microvolt_per_K": {"300 K": 190, "600 K": 234, "900 K": 252}, "gap_of_these_bands_eV": 4.77}, "structure": {"cell": {"a": 7.254, "c": 4.922}, "sites": [["La", "3f", 0.3271, 0, 0], ["C", "3g", 0.6015, 0, 0.5], ["O", "3g", 0.4231, 0, 0.5], ["O", "6i", 0.6853, 0, 0.2715], ["F", "1a", 0, 0, 0], ["F", "2c", "1/3", "2/3", 0]], "relaxed_in": "r²SCAN", "starting_structure": "a calculated one from the Materials Project"}, "ground_state": {"method": "r²SCAN", "program": "dft", "energy_above_hull_meV_per_atom": 0, "magnetic_order": "none"}, "notes_on_the_results": {"notes": ["The bands have a gap of 4.77 eV, against a gap of 4.85 eV without spin–orbit coupling. r²SCAN puts empty f bands too low and filled ones too high, so these results would be unreliable if the narrow f bands of La lay near a band edge, which this calculation doesn't tell.", "Within 0.3 eV of their top, the valence bands have maxima at M (one valley), at Γ (one valley, 0.04 eV lower) and at K (one valley, 0.05 eV lower). Valleys with a barrier of under 15 meV between them count as one.", "The values without an axis are for grains of all orientations side by side. It can conduct under 5% as well in the plane of a and b as it does at best, so the coefficient there is of little use.", "The highest power factor is sought among the dopings of 10¹⁷ to 10²¹ per cm³ that give the coefficient the carriers' own sign, and leave the Fermi level within 0.5 eV of the gap. At 300, 600 and 900 K it is still rising at one of those limits."], "on_the_method": {"known_error": "In our only tests with gaps over 1 eV in r²SCAN, on three oxides and TiCoSb, whose gaps reach 2.2 eV, it fell short of all 14 measured coefficients, typically by a third."}}, "run_times": {"this_property": ["r²SCAN+SOC single point with band energies, 2 runs (18 atoms, 80 k-points): 21 s (bands at 25 k-points) and 43 s (bands at 62 k-points) on 16 vCPUs (AMD EPYC).", "BoltzTraP2, band interpolation and Boltzmann transport (18 atoms, 44 bands, 55 irreducible k-points): 11 s on 4 vCPUs (Intel Xeon).", "BoltzTraP2, band interpolation and search for valleys (18 atoms, 44 bands, 55 irreducible k-points): 3 s on 4 vCPUs (Intel Xeon).", "Together these used 18 vCPU-minutes."]}}